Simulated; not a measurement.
{"formula": "BaPt2BiAs", "space_group": "P2_1/m", "property": "band gap", "method": {"name": "HSE06, without phonons or spin–orbit coupling", "program": "dft", "known_error": "In our tests HSE06 closed several narrow gaps, of up to 0.3 eV, and an optical one of 0.75 eV. A zero can also be false where the real crystal has a lower symmetry."}, "caution": "The crystal's structure or ground state is in some doubt; see the notes after the results.", "values": {"band_gap_eV": 0.0, "band_gap_with_spin_orbit_eV": null}, "structure": {"cell": {"a": 5.222, "b": 4.517, "c": 10.603, "beta": 85.52}, "sites": [["Ba", "2e", 0.2115, 0.25, 0.2795], ["Pt", "2e", 0.2792, 0.25, 0.8595], ["Pt", "2e", 0.6473, 0.25, 0.4669], ["Bi", "2e", 0.7543, 0.25, 0.9879], ["As", "2e", 0.2655, 0.25, 0.6297]], "relaxed_in": "r²SCAN", "starting_structure": "a calculated one from the Open Quantum Materials Database"}, "ground_state": {"method": "r²SCAN", "program": "dft", "energy_above_hull_meV_per_atom": 47, "band_gap_eV": 0.0, "band_gap_with_spin_orbit_eV": 0.0, "magnetic_order": "none"}, "notes_on_the_results": {"notes": ["HSE06 with spin–orbit coupling wasn't run, since so plain a metal would have no gap with it either.", "The remaining notes are on the crystal's structure and ground state.", "The crystal's relaxation moved far from the starting structure."]}, "run_times": {"this_property": ["HSE06 single point with band energies (10 atoms, 64 k-points, bands at 10 k-points): 50 s on 16 vCPUs (Intel Xeon)."]}}